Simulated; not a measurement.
{"formula": "BaCuSb3", "space_group": "Cmcm", "property": "Mössbauer parameters", "of": {"nucleus": "121Sb"}, "method": {"name": "r²SCAN+rVV10", "program": "dft", "known_error": "In our tests its isomer shifts missed 16 measured ones by 0.5 mm/s on average, and its quadrupole couplings missed 83 measured ones of various elements, three of them Sb's, by 10% in the median."}, "notes": ["The parameters are for atoms at rest. Velocities are for the γ ray of 37.13 keV. The coupling is eQVzz, for the ground level's tabulated quadrupole moment Q of −543 mb (Stone, IAEA, INDC(NDS)-0833, 2021). A site's number counts its element's sites in the structure's order.", "The isomer shift is against InSb, from the density at the nucleus by a straight line that is fitted to the measured shifts of 16 sites. In our tests that line put InSb itself at +0.47 mm/s, and not at zero. How well it ranks similar crystals hasn't been tested.", "Spin–orbit coupling is left out, which can move the gradients at and beside Sb. In our tests it moved some heavy elements' by next to nothing, and Bi's in Bi₂Se₃ by over half."], "structure": {"cell": {"a": 7.704, "b": 9.983, "c": 7.213}, "sites": [["Ba", "4c", 0, 0.2325, 0.25], ["Cu", "4c", 0, 0.6164, 0.25], ["Sb", "4c", 0, 0.8798, 0.25], ["Sb", "8e", 0.2894, 0, 0]], "relaxed_in": "r²SCAN+rVV10", "starting_structure": "a calculated one from the Alexandria database"}, "values": {"sites": {"Sb1": {"isomer_shift_mm_per_s": -1.92, "quadrupole_coupling_mm_per_s": 15.02, "Vzz_1e21_V_per_m2": -34.3, "asymmetry": 0.67, "Vzz_axis": "along b (towards a neighbouring Cu)"}, "Sb2": {"isomer_shift_mm_per_s": -1.52, "quadrupole_coupling_mm_per_s": 12.21, "Vzz_1e21_V_per_m2": -27.8, "asymmetry": 0.22, "Vzz_axis": "at 56° to its shortest bond (to Cu)"}}, "mean_isomer_shift_mm_per_s": -1.65}, "ground_state": {"method": "r²SCAN+rVV10", "program": "dft", "energy_above_hull_meV_per_atom": 65, "magnetic_order": "none"}, "notes_on_the_results": {"notes": ["By Löwdin's projections, Sb1's valence shell holds 1.72 s and 3.37 p electrons, of which the p orbital along the axis of Vzz holds 1.37 electrons, and the two across it 1.00 each on average; Sb2's valence shell holds 1.71 s and 3.50 p electrons, of which the p orbital along the axis of Vzz holds 1.38 electrons, and the two across it 1.06 each on average. These counts move charge from anions to cations, so they compare only between sites with like neighbours, and to about 0.03 electron. In our tests such counts followed large changes of a gradient, but not always those of about 10%. In a few test crystals an s electron was worth about −19 mm/s of shift, and a p electron +1.", "The remaining notes are on the crystal's structure and ground state.", "The crystal's relaxation began in space group P2_1/m with 10 atoms in the primitive cell, and ended within 0.03 Å of the higher symmetry of space group Cmcm."]}, "run_times": {"this_property": ["r²SCAN+rVV10 single point with electric field gradients, 2 runs (10 atoms): 33 s (700 k-points) and 52 s (1,404 k-points) on 16 vCPUs (AMD EPYC).", "r²SCAN+rVV10 single point (10 atoms, 320 k-points): 24 s on 16 vCPUs (AMD EPYC).", "Together these used 29 vCPU-minutes."]}}